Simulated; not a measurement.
{"formula": "Ca4VF10", "space_group": "C2/m", "property": "effective masses", "method": {"name": "r²SCAN+U without spin–orbit coupling or phonons, as the bare bands' conductivity masses, averaged over each edge's carriers at 300 K", "program": "The DFT code and BoltzTraP2 26.3.1"}, "notes": ["A carrier's mass is the harmonic mean over directions.", "The distance to the next band is the least at one k-point, among the states within 0.1 eV of the edge.", "The moments are held in their order, which a real crystal may have lost at 300 K. Another order, even of nearly the same energy, can halve or double a heavy mass.", "Values are capped at 50 mₑ. A heavier mass is only rough, and the interpolation's noise can make it far too light.", "These masses can depend strongly on the U, and with the same U two codes differed by a quarter in one of our tests. Real carriers in such a crystal may hop as small polarons, which are left out.", "The remaining notes are on the crystal's structure and ground state.", "In our tests on five chlorides and bromides, the gap in r²SCAN with a U was up to 1.5 eV too narrow. We have tested no fluoride, whose gap may be several eV too narrow.", "r²SCAN+U can choose the wrong magnetic order, or give one to a crystal that really has none."], "caution": "Some of these results are doubtful; see the notes after them.", "values": {"electron_mass_mₑ": 6.3, "electron_masses_by_direction_mₑ": {"along b": 2.1, "along a": "over 50", "normal to the ab plane": "over 50"}, "electron_density_of_states_mass_mₑ": 7.2, "effective_density_of_conduction_states_at_300_K_per_cm3": 4.8e+20, "distance_to_the_next_conduction_band_of_its_spin_eV": 0.55, "hole_mass_mₑ": 13, "hole_masses_by_direction_mₑ": {"along b": 7.3, "along a": 11, "normal to the ab plane": "over 50"}, "hole_density_of_states_mass_mₑ": 7.2, "effective_density_of_valence_states_at_300_K_per_cm3": 4.9e+20, "distance_to_the_next_valence_band_of_its_spin_eV": 0.65}, "structure": {"cell": {"a": 6.841, "b": 3.722, "c": 15.459, "beta": 96.68}, "sites": [["Ca", "4i", 0.1969, 0, 0.6026], ["Ca", "4i", 0.409, 0, 0.1918], ["V", "2a", 0, 0, 0], ["F", "4i", 0.0643, 0, 0.1391], ["F", "4i", 0.1487, 0, 0.4491], ["F", "4i", 0.2453, 0, 0.7565], ["F", "4i", 0.3619, 0, 0.0425], ["F", "4i", 0.4575, 0, 0.3458]], "relaxed_in": "r²SCAN+U (U = 1 eV on V)", "starting_structure": "a calculated one from the Alexandria database"}, "ground_state": {"method": "r²SCAN+U", "program": "dft", "energy_above_hull_meV_per_atom": 50, "magnetic_order": "antiferromagnetic"}, "notes_on_the_results": {"notes": ["Electrons: 2.15 mₑ along b, 140 along a and over 22000 normal to the ab plane, with a harmonic mean of 6.34. Their density-of-states mass, with all bands and valleys, is 7.20 mₑ. At the edge's own wavevector, the next band of its spin lies 0.67 eV higher. Among the states within 0.1 eV of the edge, that vertical distance falls to about 0.55 eV.", "Holes: 7.27 mₑ along b, 11.3 along a and over 100000 normal to the ab plane, with a harmonic mean of 13.3. Their density-of-states mass, with all bands and valleys, is 7.21 mₑ. At the edge's own wavevector, the next band of its spin lies 0.78 eV lower. Among the states within 0.1 eV of the edge, that vertical distance falls to about 0.65 eV.", "The magnetic cell is twice as large as the crystal's primitive cell. That folds the bands, so the next band can be the same one, brought from another wavevector.", "The remaining notes are on the crystal's structure and ground state.", "The crystal's relaxation began in space group R-3m with 15 atoms in the primitive cell, and didn't keep that symmetry."], "on_the_method": {"known_error": "We have no test on magnets or on bands as narrow as its electrons' and holes', whose masses depend strongly on the functional and the U, and whose real carriers often hop as small polarons."}}, "run_times": {"this_property": ["r²SCAN+U single point with band energies, 6 runs (30 atoms, 100 k-points, spin-polarised): from 18 s (bands at 2 k-points) to 2.6 min (bands at 320 k-points) on 16 vCPUs (AMD EPYC), summing to 7.0 min.", "BoltzTraP2, band interpolation and Boltzmann transport (30 atoms, 6 bands, 214 irreducible k-points): 3 s on 4 vCPUs (AMD EPYC).", "Together these used 1.9 vCPU-hours."]}}